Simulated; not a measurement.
{"formula": "Ni4PtIn", "space_group": "F-43m", "property": "magnetic ground state among collinear orders", "method": {"name": "r²SCAN", "program": "dft", "known_error": "On metals of V to Ni other than oxides and halides in our tests, it told rightly whether a magnet has a net moment or is an antiferromagnet in 82 of 96, made strong magnets' net moments 14% too large on average, and gave moments to 13 of 22 that have no magnetic order. Its competing phases and elements may have used any of our builds. Put on one zero, their energies agreed within 0.13 meV per atom in nine of ten, but about one magnetic run in fifty ended in another state."}, "notes": ["The moments are spins alone, and a site's is that within a sphere whose radius is about 0.4 of its atom's shortest bond.", "The values with spin–orbit coupling rest on a further run, with no atom moved and the spins started along c. All the others leave it out.", "Moments that are too large can reverse the polarisation's sign, as they do in iron.", "In our tests r²SCAN made most magnetic metals' net moments too large, a few by over half. A weak moment can be several times too large, and even a large one may not be real."], "caution": "Some of these results are doubtful; see the notes after them.", "structure": {"cell": {"a": 6.725}, "sites": [["Ni", "16e", 0.6258, 0.6258, 0.6258], ["Pt", "4a", 0, 0, 0], ["In", "4c", 0.25, 0.25, 0.25]], "relaxed_in": "r²SCAN", "starting_structure": "a calculated one from the Alexandria database"}, "values": {"magnetic_order": "ferromagnetic", "kind_of_order_is_decided_in_this_method": true, "net_moment_μB_per_formula_unit": 1.76, "magnetisation_T": 0.27, "site_moments_μB": {"Ni": 0.47, "Pt": 0.06}, "spin_polarisation_at_fermi_level_percent": -48, "with_spin_orbit": {"sizes_of_spin_moments_μB": {"Ni": 0.49}, "net_spin_moment_μB_per_formula_unit": 1.85}, "without_it_on_the_same_k_points": {"sizes_of_spin_moments_μB": {"Ni": 0.5}, "net_spin_moment_μB_per_formula_unit": 1.91}, "list_of_orders": [{"order": "parallel spins", "energy_meV_per_magnetic_atom": 0}, {"order": "spins opposed in half of the Ni–Ni pairs at 2.39 Å (0.2 to 0.4 μB on Ni)", "energy_meV_per_magnetic_atom": 8.5}, {"order": "no moments", "energy_meV_per_magnetic_atom": 9.9}]}, "ground_state": {"method": "r²SCAN", "program": "dft", "energy_above_hull_meV_per_atom": 135}, "notes_on_the_results": {"notes": ["By their coarse meshes of k-points, the list's energies can be several meV off.", "The polarisation is averaged over about 0.1 eV, and is negative since it favours the minority spin.", "DFT often gives a metal weak moments that the real one lacks, so this one's may not be real.", "This is the lowest state found from eight collinear starts. The list's distances and energies, per Ni, are from rougher runs with fewer k-points, on the structure relaxed from parallel spins. With the two compared states relaxed and with the full k-points, the best other state lies 11.3 meV per Ni higher."]}}